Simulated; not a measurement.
{"formula": "CdBeSe2", "space_group": "Pmc2_1", "property": "dielectric response", "method": {"name": "r²SCAN perturbation theory, at 0 K", "program": "dft", "known_error": "In our tests against measurements, in r²SCAN, electronic permittivities of main-group and closed-shell compounds were typically 4% too high (65 crystals), and static ones under 20 were 4% off (85, mostly measured at room temperature)."}, "notes": ["The indices and the reflectance, at normal incidence, hold well below the gap and above the vibrations, and the polarisability is by Clausius and Mossotti's relation. A single permittivity is a mean over directions, and the single index and the reflectance follow from the mean electronic permittivity. The principal indices are listed lowest first, and the birefringence is their spread.", "Tensors have x along a and y in the plane of a and b, and a Born tensor is that of the atom at its site's listed position, with a row for each direction of the field. An element's sites are numbered in the structure's order.", "The listed frequencies are harmonic, at Γ and transverse, with each degenerate set given once. Stability away from Γ wasn't calculated.", "The static permittivity is for a cell that keeps its shape, so it leaves out any part from a piezoelectric strain.", "The remaining notes are on the crystal's structure and ground state.", "The gap in r²SCAN is typically 20 to 30% too narrow, by our tests."], "caution": "Some of these results are doubtful; see the notes after them.", "structure": {"cell": {"a": 3.898, "b": 7.02, "c": 6.548}, "sites": [["Cd", "2a", 0, 0.1741, 0], ["Be", "2b", 0.5, 0.3448, 0.4937], ["Se", "2a", 0, 0.1921, 0.4025], ["Se", "2b", 0.5, 0.3738, 0.8363]], "relaxed_in": "r²SCAN", "starting_structure": "a calculated one from the Alexandria database"}, "values": {"static_permittivity": 9.29, "electronic_permittivity": 6.08, "ionic_permittivity": 3.21, "refractive_index": 2.47, "principal_refractive_indices": [2.415, 2.482, 2.497], "birefringence": 0.082, "reflectance_below_the_gap": 0.179, "electronic_polarisability_Å3_per_formula_unit": 13.4, "static_permittivity_tensor": [[9.37, 0, 0], [0, 9.01, 0], [0, 0, 9.5]], "electronic_permittivity_tensor": [[5.83, 0, 0], [0, 6.23, 0], [0, 0, 6.16]], "born_charges_e": [{"site": "Cd", "mean": 2.15, "tensor": [[1.93, 0, 0], [0, 2.28, -0.13], [0, 0.04, 2.26]]}, {"site": "Be", "mean": 1.78, "tensor": [[1.88, 0, 0], [0, 1.6, -0.13], [0, 0.08, 1.85]]}, {"site": "Se1", "mean": -1.94, "tensor": [[-2.13, 0, 0], [0, -1.87, -0.14], [0, -0.05, -1.83]]}, {"site": "Se2", "mean": -1.99, "tensor": [[-1.68, 0, 0], [0, -2.01, -0.19], [0, -0.21, -2.28]]}], "infrared_active_frequencies_cm-1": [53, 76, 78, 112, 143, 175, 179, 182, 187, 193, 202, 208, 363, 447, 465, 468, 514], "permittivity_that_each_adds": [0.02, 0.01, 0.29, 0.41, 0.44, 0.23, 0.11, 0.0, 0.14, 0.05, 0.17, 0.04, 0.66, 0.25, 0.08, 0.15, 0.17], "other_optical_frequencies_cm-1": [44, 81, 172, 375], "highest_polar_longitudinal_frequency_cm-1": 537}, "ground_state": {"method": "r²SCAN", "program": "dft", "energy_above_hull_meV_per_atom": 53, "magnetic_order": "none"}, "notes_on_the_results": {"notes": ["The k-mesh may be coarse for the vibrations. It wasn't refined further, since a small error in their forces would change the static permittivity by under 4%.", "Of the 3.21 that the ions add to the mean permittivity, 0.66 comes from the vibration at 363 cm⁻¹ (kinetic energy 90% Be), 0.44 from that at 143 cm⁻¹ (55% Se and 43% Cd) and 0.41 from that at 112 cm⁻¹ (59% Se and 35% Cd). The lowest vibration that adds 0.1 or more is at 78 cm⁻¹ (60% Se and 34% Cd), and adds 0.29. The polar vibrations' mean frequency, weighted by what each adds and taken over inverse squares, is 156 cm⁻¹. That leaves out those under 78 cm⁻¹, which together add only 0.04.", "The lowest optical vibration's kinetic energy is 70% Cd and 30% Se, and the highest one's 96% Be."]}, "run_times": {"this_property": ["r²SCAN DFPT Γ-point phonons, permittivity and Born charges with their ground state (8 atoms, 90 k-points, further k-points of its own for the field's response): 65 s on 16 vCPUs (Intel Xeon)."]}}